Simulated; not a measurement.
{"formula": "BiAlSe3", "space_group": "Ama2", "property": "electronic permittivity and Born charges", "method": {"name": "HSE06 perturbation theory, with the ions held, on the structure from r²SCAN+rVV10", "program": "dft", "known_error": "In our tests of HSE06 on 19 crystals without moments, the electronic permittivity was typically 2% from the measured one, and at worst 35% too low."}, "notes": ["The indices and the reflectance, at normal incidence, hold well below the gap and above the vibrations, and the polarisability is by Clausius and Mossotti's relation. A single permittivity is a mean over directions, and the single index and the reflectance follow from the mean electronic permittivity. The principal indices are listed lowest first, and the birefringence is their spread.", "Tensors have x along a and y in the plane of a and b, and a Born tensor is that of the atom at its site's listed position, with a row for each direction of the field. An element's sites are numbered in the structure's order.", "The structure's stability wasn't tested in HSE06.", "The values leave out spin–orbit coupling.", "The remaining notes are on the crystal's structure and ground state.", "Without spin–orbit coupling, the gap in r²SCAN+rVV10 of a compound of Pb, Bi or Po can be far wider than the real one, as it is in PbTe and Bi₂Te₃.", "With spin–orbit coupling a gap in r²SCAN+rVV10 is usually too narrow, so it needn't be nearer the real one than the gap without."], "caution": "The crystal's structure or ground state is in some doubt; see the notes after the results.", "values": {"electronic_permittivity": 7.46, "refractive_index": 2.73, "principal_refractive_indices": [2.424, 2.811, 2.931], "birefringence": 0.506, "reflectance_below_the_gap": 0.215, "electronic_polarisability_Å3_per_formula_unit": 23.8, "electronic_permittivity_tensor": [[8.59, 0, 0], [0, 5.88, 0], [0, 0, 7.9]], "born_charges_e": [{"site": "Bi", "mean": 4.3, "tensor": [[5.65, 0, 0], [0, 2.95, 0.19], [0, 0.54, 4.31]]}, {"site": "Al", "mean": 2.34, "tensor": [[2.48, 0, 0], [0, 0.9, -0.06], [0, -0.87, 3.65]]}, {"site": "Se1", "mean": -1.89, "tensor": [[-2.37, 0, 0], [0, -1.09, -0.79], [0, -0.8, -2.22]]}, {"site": "Se2", "mean": -2.5, "tensor": [[-2.85, 0, 0], [0, -2.09, -0.65], [0, -0.95, -2.56]]}, {"site": "Se3", "mean": -2.25, "tensor": [[-2.91, 0, 0], [0, -0.66, -0.69], [0, -0.65, -3.19]]}]}, "structure": {"cell": {"a": 4.016, "b": 22.27, "c": 6.526}, "sites": [["Bi", "4b", 0.25, 0.1628, 0], ["Al", "4b", 0.25, 0.3827, 0.0562], ["Se", "4b", 0.25, 0.0699, 0.7061], ["Se", "4b", 0.25, 0.286, 0.2143], ["Se", "4b", 0.25, 0.4079, 0.7059]], "relaxed_in": "r²SCAN+rVV10", "starting_structure": "a calculated one from the Alexandria database"}, "ground_state": {"method": "r²SCAN+rVV10", "program": "dft", "energy_above_hull_meV_per_atom": 32, "magnetic_order": "none"}, "notes_on_the_results": {"notes": ["Light that passes straight through the layers has indices of 2.811 and 2.931, which differ by 0.119.", "The remaining notes are on the crystal's structure and ground state.", "In a separate calculation of its elastic constants at 0 K, a strain lowered the structure's energy, so it came out mechanically unstable. These values are for it undistorted."]}, "run_times": {"this_property": ["HSE06 single point (10 atoms, 18 k-points): 15 s on 16 vCPUs (AMD EPYC).", "HSE06 DFPT permittivity and Born charges with their ground state (10 atoms, 18 k-points, further k-points of its own for the field's response): 3.8 min on 16 vCPUs (Intel Xeon).", "Together these used 64 vCPU-minutes."]}}